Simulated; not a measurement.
{"formula": "La6FeSn2", "space_group": "Fm-3m", "property": "plasma frequency and Fermi velocity", "method": {"name": "r²SCAN", "program": "The DFT code and BoltzTraP2 26.3.1", "known_error": "In our tests on 28 metals, its plasma frequencies missed the measured ones by 13% in the median and were mostly too high, most of all in the magnets Fe and FeSn, at 1.7 and 2.6 times the measured."}, "notes": ["BoltzTraP2 interpolated the bands from 455 irreducible k-points. The sums over the Fermi surface are at 300 K, without spin–orbit coupling. The plasma frequency is Drude's, unscreened. All electrons are taken to have one mean free path λ, which isn't calculated. Correlations that make electrons heavier are left out.", "The remaining notes are on the crystal's structure and ground state.", "r²SCAN puts the magnetic metals Cr, Fe and Co too low in energy beside many of their compounds, so one that has been made can seem unstable, most of all where that element is among its competing phases."], "structure": {"cell": {"a": 10.358}, "sites": [["La", "24e", 0.2511, 0, 0], ["Fe", "4a", 0, 0, 0], ["Sn", "8c", 0.25, 0.25, 0.25]], "relaxed_in": "r²SCAN", "starting_structure": "a calculated one from the Alexandria database"}, "values": {"plasma_frequency_eV": 2.94, "rms_fermi_velocity_1e5_m_per_s": 3.91, "resistivity_times_mean_free_path_1e-16_ohm_m2": 22.9}, "ground_state": {"method": "r²SCAN", "program": "dft", "energy_above_hull_meV_per_atom": 30, "magnetic_order": "none"}, "notes_on_the_results": {"notes": ["On their own k-mesh, these sums have 0.67 states per eV and atom at the Fermi level."]}, "run_times": {"this_property": ["r²SCAN single point with band energies, 2 runs (9 atoms, 6×6×6 k-mesh): 22 s (bands at 20 k-points) and 28 s (bands at 35 k-points) on 4 vCPUs (AMD EPYC).", "r²SCAN single point with band energies, 7 runs (9 atoms, 6×6×6 k-mesh): from 12 s (bands at 84 k-points) to 25 s (bands at 320 k-points) on 16 vCPUs (AMD EPYC), summing to 2.3 min.", "BoltzTraP2, band interpolation and Boltzmann transport, 5 runs (9 atoms, 8 bands): from 3 s (20 irreducible k-points) to 7 s (455 irreducible k-points) on 4 vCPUs (AMD EPYC), summing to 21 s.", "Together these used 41 vCPU-minutes."]}}